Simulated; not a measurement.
{"formula": "BaGeSi", "space_group": "Pmmm", "property": "band gap", "method": {"name": "HSE06, without phonons or spin–orbit coupling", "program": "dft", "known_error": "In our tests HSE06 closed several narrow gaps, of up to 0.3 eV, and an optical one of 0.75 eV. A zero can also be false where the real crystal has a lower symmetry."}, "caution": "The crystal's structure or ground state is in some doubt; see the notes after the results.", "values": {"band_gap_eV": 0.0}, "structure": {"cell": {"a": 4.05, "b": 4.942, "c": 8.437}, "sites": [["Ba", "1a", 0, 0, 0], ["Ba", "1d", 0.5, 0, 0.5], ["Ge", "2r", 0, 0.5, 0.2986], ["Si", "2t", 0.5, 0.5, 0.1394]], "relaxed_in": "r²SCAN", "starting_structure": "a calculated one from the Alexandria database"}, "ground_state": {"method": "r²SCAN", "program": "dft", "energy_above_hull_meV_per_atom": 65, "band_gap_eV": 0.0, "magnetic_order": "none"}, "notes_on_the_results": {"notes": ["The remaining notes are on the crystal's structure and ground state.", "Another structure of this formula, one from the Materials Project in space group P2_13, lies 18 meV per atom below the crystal."]}, "run_times": {"this_property": ["HSE06 single point with band energies (6 atoms, 108 k-points, bands at 11 k-points): 15 s on 16 vCPUs (AMD EPYC)."]}}